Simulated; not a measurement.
{"formula": "K2TlTiBr6", "space_group": "P-1", "property": "a calculation that gave no result", "of": {"calculation": "magnetocrystalline anisotropy", "settings": {"functional": "r2SCAN", "self-consistent": false}}, "method": {"name": "magnetocrystalline anisotropy, for the crystal as relaxed in r²SCAN+U+rVV10 (U = 1.4 eV on Ti)", "program": "dft"}, "notes": ["The remaining notes are on the crystal's structure and ground state.", "In our tests on five chlorides and bromides, the gap in r²SCAN with a U was up to 1.5 eV too narrow.", "r²SCAN+U+rVV10 can choose the wrong magnetic order, or give one to a crystal that really has none.", "A U can give moments to a compound with one d electron that really has none, as it does the metal SrVO₃, and VO₂, whose ions really pair.", "With a U, an order of the d orbitals can distort a crystal far more than it really does."], "caution": "The crystal's structure or ground state is in some doubt; see the notes after the results.", "structure": {"cell": {"a": 7.445, "b": 7.66, "c": 7.671, "alpha": 64.61, "beta": 64.69, "gamma": 64.33}, "sites": [["K", "2i", 0.2675, 0.2749, 0.2605], ["Tl", "1a", 0, 0, 0], ["Ti", "1h", 0.5, 0.5, 0.5], ["Br", "2i", 0.1726, 0.6928, 0.376], ["Br", "2i", 0.2899, 0.6234, 0.8228], ["Br", "2i", 0.3839, 0.1752, 0.6933]], "relaxed_in": "r²SCAN+U+rVV10 (U = 1.4 eV on Ti)", "starting_structure": "a calculated one from the Alexandria database"}, "ground_state": {"method": "r²SCAN+U+rVV10", "program": "dft", "energy_above_hull_meV_per_atom": 29, "magnetic_order": "ferromagnetic", "kind_of_order_is_decided_in_this_method": false}, "notes_on_the_results": {"notes": ["The anisotropy is not settled, since second variation couldn't be solved, and self-consistent runs alone aren't made for an order of so low a symmetry. The finest k-mesh has 60 points, with a smearing of 0.05 eV.", "The remaining notes are on the crystal's structure and ground state.", "The crystal's relaxation moved far from the starting structure.", "The crystal's relaxation began in space group R3 with 10 atoms in the primitive cell, and didn't keep that symmetry.", "The magnetic order is undecided, since the lowest states are too close to rank with confidence. The spins lie 7.4 Å or more apart and hardly couple, so they would be paramagnetic at all but the lowest temperatures.", "The gap depends on the order: in r²SCAN+U+rVV10 and on the same k-points, another state, with opposed spins and no net moment, has a gap that is 0.16 eV wider."]}, "run_times": {"this_calculation": ["r²SCAN single point with force-theorem magnetic anisotropy, stopped by an error (10 atoms, 3×3×3 k-mesh, spin-polarised): 43 s on 16 vCPUs (Intel Xeon).", "r²SCAN single point (10 atoms, 3×3×3 k-mesh, spin-polarised): 1.7 min on 4 vCPUs (Intel Xeon).", "r²SCAN single point (10 atoms, 60 k-points, spin-polarised): 16 s on 16 vCPUs (AMD EPYC).", "pymatgen, Ewald sums of magnetic dipoles: 1 s on 4 vCPUs (AMD EPYC).", "Together these used 23 vCPU-minutes."]}}